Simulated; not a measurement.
{"formula": "K2CrCl5·H2O", "space_group": "Pnma", "property": "lattice thermal conductivity", "of": {"temperature_K": 600}, "method": {"name": "the phonons' Boltzmann equation with three-phonon, four-phonon and isotope scattering but none by spins, and wave-like tunnelling between branches, on forces from r²SCAN+U", "program": "The DFT code, phono3py 4.13 and FourPhonon 1.3, with our own scripts for the force constants", "known_error": "In our tests near 300 K, some in PBEsol, crystals that were too anharmonic for this method or had imaginary modes came out at 0.3 to 4 times the measured value."}, "notes": ["The crystal is taken as perfectly ordered, and any mixing of its elements on one kind of site, as in a solid solution, would usually lower the conductivity, and greatly if their masses differ widely.", "The forces are those of the antiferromagnetic state that was calculated, at 0 K. Heat that the spins carry is left out, and so is their scattering of phonons. That scattering would lower the lattice's part, above all where the spins are disordered. In our test at 300 K, MnF₂, MnO and MnTe, and NiO and Fe₂O₃ with a U, came out at 0.7 to 1.4 times their measured conductivities, but Cr₂O₃ at 3.4 times.", "An element's sites are numbered in the order in which the structure lists them.", "Wavevectors q are in the reciprocal axes of the conventional cell.", "The remaining notes are on the crystal's structure and ground state.", "In our tests on five chlorides and bromides, the gap in r²SCAN with a U was up to 1.5 eV too narrow.", "r²SCAN+U can choose the wrong magnetic order, or give one to a crystal that really has none."], "caution": "Some of these results are doubtful; see the notes after them.", "structure": {"cell": {"a": 13.546, "b": 9.243, "c": 7.419}, "sites": [["K", "8d", 0.1522, 0.0016, 0.1254], ["Cr", "4c", 0.3948, 0.25, 0.1938], ["O", "4c", 0.0199, 0.25, 0.4519], ["H", "8d", 0.0371, 0.1647, 0.5235], ["Cl", "4c", 0.2521, 0.25, 0.3713], ["Cl", "4c", 0.2993, 0.25, 0.9267], ["Cl", "4c", 0.492, 0.25, 0.4599], ["Cl", "8d", 0.1001, 0.0047, 0.6937]], "relaxed_in": "r²SCAN+U (U = 1 eV on Cr)", "starting_structure": "a calculated one from the Materials Project"}, "values": {"conductivity_W_per_m_K": null}, "ground_state": {"method": "r²SCAN+U", "program": "dft", "energy_above_hull_meV_per_atom": 0, "magnetic_order": "antiferromagnetic"}, "notes_on_the_results": {"notes": ["The conductivity isn't settled, since at 600 K the calculated widths of its phonons are on average 34.1% of their frequencies, counting none as over 100%, and we trust this perturbation theory only up to 8%. Without four-phonon scattering, whose calculated rates are unsure once they are so high, the mean width would be 11.8%. The fitted force constants give no imaginary phonon.", "The solution itself came to 0.60 W/(m K), as a mean over directions. That and the figures below may be far off, and count as no values. In our tests, crystals that were too anharmonic mostly came out at 0.4 to 0.9 times their measured conductivities, but CuI at 4 times. The force constants were fitted to the forces in 36 randomly displaced supercells, with Born charges found by perturbation theory with PBEsol+U, on the crystal as relaxed in that, with a U of 2.8 eV on Cr.", "By direction, the solution came to 0.35 W/(m K) along a, 0.92 along b and 0.52 along c.", "The heat capacity is 1.75 MJ/(m³ K). In displacements as large as classical thermal motion's, the cubic forces are 30% of the harmonic ones. The strongest bonds set that figure, which says little of a loosely held atom. Over all the modes, most of which carry little heat, the phonons' widths are on average 34.1% of their frequencies, and would be 11.8% without four-phonon scattering. Four-phonon collisions make 34% of the scattering of those that carry the heat.", "Half of the heat is carried by phonons below 25 cm⁻¹, and nine tenths below 188, in a spectrum that reaches 3486 and whose widest gap runs from 1617 to 3417. Half is carried by free paths of over 3.6 nm, in modes that hold 0.34% of the heat capacity. Half is carried by phonons that are faster than 1.9 km/s, and half by those that live longer than 1.9 ps. These medians follow whichever modes still carry the heat, so more scattering can raise them. Those figures are of the mean over directions. In the worst one, half of the heat is carried by modes that hold 0.15% of the heat capacity, and the carriers' velocities have a median component that way of 1.6 km/s, and their lifetimes a median of 1.9 ps. In the best, those are 0.19%, 1.8 km/s and 1.6 ps.", "By frequency, in steps of 50 cm⁻¹ from zero, the shares of the heat are 79, 7, 2, 3, 2 and 2%, with 5% above 300. By branch, counted from the lowest at each wavevector, the first 6 carry 37, 17, 19, 1, 2 and 0%, and the other 126 together 24%.", "These are the 8 modes with the largest shares of the heat on this mesh of 105 wavevectors, each with its number of equivalent wavevectors, its frequency, speed and lifetime, and their joint share: branch 3 at q = (0, 1/5, 0), ×2, 25 cm⁻¹, 3.4 km/s, 4.8 ps, 9.5%; branch 1 at q = (0, 1/5, 1/7), ×4, 12 cm⁻¹, 1.9 km/s, 5.6 ps, 5.5%; branch 1 at q = (1/3, 1/5, 1/7), ×8, 21 cm⁻¹, 1.9 km/s, 2.1 ps, 4.4%; branch 1 at q = (0, 0, 1/7), ×2, 14 cm⁻¹, 2.1 km/s, 6.6 ps, 4.0%; branch 1 at q = (1/3, 0, 0), ×2, 17 cm⁻¹, 2.0 km/s, 4.3 ps, 3.9%; branch 3 at q = (0, 0, 1/7), ×2, 17 cm⁻¹, 2.6 km/s, 3.8 ps, 3.7%; branch 2 at q = (0, 1/5, 0), ×2, 18 cm⁻¹, 2.4 km/s, 3.0 ps, 2.9%; branch 1 at q = (0, 1/5, 0), ×2, 16 cm⁻¹, 2.2 km/s, 3.5 ps, 2.9%. The modes nearest Γ also stand for the longer waves that the mesh misses, so their shares, and those of the lowest frequencies, depend on the mesh. The four-phonon rates are sampled at random, so the lifetime and share of a mode that is scattered mostly that way can be far off.", "It would be 12% higher without four-phonon scattering, the same with one isotope of each element, and the same by relaxation times. Tunnelling between modes gives 85% of it, or 0.51 W/(m K), which is left out of the shares of the heat above. Our own correction for the longest sound waves, which phono3py's mesh samples poorly, gives 3% of the conductivity. In grains of 100 nm, whose walls scatter every phonon, it is 0.59 W/(m K), or 98% as much. That includes 0.51 W/(m K) of tunnelling, which was calculated again with the walls' scattering added to the modes' widths. Of the heat in those grains, tunnelling aside, half is carried below 25 cm⁻¹ and nine tenths below 199, and the lowest three branches carry 71%. With tunnelling, the conductivity within such a grain is 0.35 W/(m K) along a, 0.91 along b and 0.52 along c. Tunnelling isn't calculated again for the mean values without four-phonon scattering and with one isotope of each element, but is held at 0.51 W/(m K).", "By the fitted force constants, the lowest optical mode at Γ is 36 cm⁻¹, with 77% of its kinetic energy on Cl (42% on Cl4 and 18% on Cl2) and 22% on K; and the lowest mode of the waves that double the cell, at q = (1/2, 0, 0), is 25 cm⁻¹, moving the atoms mostly along c, with 54% of its kinetic energy on Cl (20% on Cl4 and 12% on Cl1), 26% on K and 15% on Cr. Under 40 cm⁻¹ the fit can be off by tens of cm⁻¹, and can hide a weak instability. A mode can be low because its atoms are heavy, so these shares needn't show which atom is held most loosely.", "At 600 K its phonons are strongly damped. Heat then also shifts their frequencies, which is left out, and can change the value by a third or more. The widths and the four-phonon share may be too high, and the conductivity too low, since the crystal has stiff bonds, with phonons up to 3486 cm⁻¹, and where such bonds swing, as in a molecular ion, this method can overstate four-phonon scattering. Hydrogen's zero-point motion is large, and its effect on the force constants is left out. In our test, r²SCAN gave LiH 1.5 times its measured conductivity, and NaH 3 times a pressed pellet's.", "A separate calculation of its harmonic spectrum, by frozen waves, found no imaginary mode at its own wavevectors."]}, "run_times": {"this_property": ["Drawing of randomly displaced supercells: 3 s on 4 vCPUs (AMD EPYC).", "r²SCAN+U single point, 40 runs (spin-polarised): from 15 s (132 atoms, 1 k-point) to 2.8 min (220 atoms, 2 k-points) on 16 vCPUs, summing to 40 min.", "PBEsol+U single point (44 atoms, 12 k-points, spin-polarised): 2.4 min on 4 vCPUs (Intel Xeon).", "PBEsol+U single point (44 atoms, 48 k-points, spin-polarised): 32 s on 16 vCPUs (AMD EPYC).", "PBEsol+U relaxation (44 atoms, 12 k-points, spin-polarised, 7 steps): 63 s on 16 vCPUs (Intel Xeon).", "PBEsol+U single point with band energies, 2 runs (44 atoms, 48 k-points, spin-polarised): 2.0 min (bands at 29 k-points) and 2.6 min (bands at 50 k-points) on 16 vCPUs (Intel Xeon).", "PBEsol+U DFPT permittivity and Born charges with their ground state (44 atoms, 18 k-points, further k-points of its own for the field's response, spin-polarised): 2.3 min on 16 vCPUs (Intel Xeon).", "phono3py and FourPhonon, phonon Boltzmann transport with three-phonon scattering and randomly sampled four-phonon processes, after a fit of force constants to given forces (44 atoms, 105 three-phonon q-points): 7.3 min on 16 vCPUs (AMD EPYC).", "Together these used 15 vCPU-hours."]}}